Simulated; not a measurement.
{"formula": "Li2CoSnS4", "space_group": "Pc", "property": "lattice thermal conductivity", "of": {"temperature_K": 600}, "method": {"name": "the phonons' Boltzmann equation with three-phonon, four-phonon and isotope scattering but none by spins, and wave-like tunnelling between branches, on forces from r²SCAN", "program": "The DFT code, phono3py 4.13 and FourPhonon 1.3, with our own scripts for the force constants", "known_error": "In our tests near 300 K, some in PBEsol, crystals that were too anharmonic for this method or had imaginary modes came out at 0.3 to 4 times the measured value."}, "notes": ["An element's sites are numbered in the order in which the structure lists them.", "Wavevectors q are in the reciprocal axes of the conventional cell.", "The values leave out spin–orbit coupling.", "The remaining notes are on the crystal's structure and ground state.", "r²SCAN can choose the wrong magnetic order, or give one to a crystal that really has none."], "caution": "Some of these results are doubtful; see the notes after them.", "values": {"conductivity_W_per_m_K": null}, "structure": {"cell": {"a": 6.365, "b": 6.707, "c": 10.184, "beta": 128.68}, "sites": [["Li", "2a", 0, 0.1628, 0], ["Li", "2a", 0.2536, 0.3359, 0.753], ["Co", "2a", 0.5018, 0.1725, 0.5041], ["Sn", "2a", 0.7454, 0.3282, 0.2501], ["S", "2a", 0.1354, 0.1752, 0.4995], ["S", "2a", 0.3767, 0.3169, 0.2607], ["S", "2a", 0.6195, 0.1504, 0.0041], ["S", "2a", 0.8565, 0.3306, 0.7406]], "relaxed_in": "r²SCAN", "starting_structure": "a measured one from the Crystallography Open Database"}, "ground_state": {"method": "r²SCAN", "program": "dft", "energy_above_hull_meV_per_atom": 0, "magnetic_order": "antiferromagnetic"}, "notes_on_the_results": {"notes": ["The conductivity isn't settled, since in displacements as large as thermal motion's at 600 K the cubic forces are 31.0% of the harmonic ones, and we trust force constants of the lattice at rest only up to 30%. Its phonons' widths are on average 3.3% of their frequencies. The fitted force constants give no imaginary phonon.", "The solution itself came to 3.70 W/(m K), as a mean over directions. That and the figures below may be far off, and count as no values. In our tests, crystals that were too anharmonic mostly came out at 0.4 to 0.9 times their measured conductivities, but CuI at 4 times. The force constants were fitted to the forces in 70 randomly displaced supercells, with Born charges found by perturbation theory with PBEsol+U, on the crystal as relaxed in that, with a U of 3.32 eV on Co.", "By direction, the solution came to 4.03 W/(m K) along a, 3.64 along b and 3.56 along c, and its principal values are 3.40, 3.64 and 4.05. The lowest lies 9° from the normal to a and b.", "The forces are those of the antiferromagnetic state that was calculated, at 0 K. Its spins then have less symmetry than the crystal, so the fit averages the force constants over their domains, and misses the harmonic forces by 0.5%. Heat that the spins carry is left out, and so is their scattering of phonons. That scattering would lower the lattice's part, above all where the spins are disordered. In our test at 300 K, MnF₂, MnO and MnTe, and NiO and Fe₂O₃ with a U, came out at 0.7 to 1.4 times their measured conductivities, but Cr₂O₃ at 3.4 times.", "The heat capacity is 1.89 MJ/(m³ K). In displacements as large as classical thermal motion's, the cubic forces are 31% of the harmonic ones. The strongest bonds set that figure, which says little of a loosely held atom. Over all the modes, most of which carry little heat, the phonons' widths are on average 3.3% of their frequencies, and would be 1.3% without four-phonon scattering. Four-phonon collisions make 18% of the scattering of those that carry the heat.", "Half of the heat is carried by phonons below 41 cm⁻¹, and nine tenths below 100, in a spectrum that reaches 406 and whose widest gap runs from 198 to 239. Half is carried by free paths of over 45 nm, in modes that hold 0.91% of the heat capacity. Half is carried by phonons that are faster than 2.2 km/s, and half by those that live longer than 18 ps. These medians follow whichever modes still carry the heat, so more scattering can raise them.", "By frequency, in steps of 20 cm⁻¹ from zero, the shares of the heat are 9, 37, 29, 11, 3, 4 and 3%, with 3% above 140. By branch, counted from the lowest at each wavevector, the first 6 carry 31, 31, 18, 4, 3 and 2%, and the other 42 together 12%.", "These are the 8 modes with the largest shares of the heat on this mesh of 405 wavevectors, each with its number of equivalent wavevectors, its frequency, speed and lifetime, and their joint share: branch 2 at q = (0, 1/9, 0), ×2, 14 cm⁻¹, 2.6 km/s, 150 ps, 2.5%; branch 2 at q = (1/9, 1/9, 0), ×4, 25 cm⁻¹, 2.8 km/s, 54 ps, 2.3%; branch 3 at q = (0, 1/9, 0), ×2, 26 cm⁻¹, 4.5 km/s, 41 ps, 2.1%; branch 3 at q = (1/9, 0, −1/5), ×2, 32 cm⁻¹, 4.6 km/s, 29 ps, 2.0%; branch 2 at q = (1/9, 1/9, −1/5), ×4, 25 cm⁻¹, 2.8 km/s, 49 ps, 2.0%; branch 1 at q = (1/9, 0, 0), ×2, 17 cm⁻¹, 2.4 km/s, 90 ps, 1.8%; branch 1 at q = (1/9, 1/9, −1/5), ×4, 21 cm⁻¹, 2.4 km/s, 56 ps, 1.7%; branch 3 at q = (1/9, 0, 0), ×2, 34 cm⁻¹, 4.4 km/s, 26 ps, 1.7%. The modes nearest Γ also stand for the longer waves that the mesh misses, so their shares, and those of the lowest frequencies, depend on the mesh. The four-phonon rates are sampled at random, so the lifetime and share of a mode that is scattered mostly that way can be far off.", "It would be 24% higher without four-phonon scattering, 1% higher with one isotope of each element, and the same by relaxation times, which treat every collision as resisting the flow. Tunnelling between modes gives 5% of it, or 0.18 W/(m K), which is left out of the shares of the heat above. Our own correction for the longest sound waves, which phono3py's mesh samples poorly, gives 13% of the conductivity. In grains of 100 nm, whose walls scatter every phonon, it is 2.42 W/(m K), or 65% as much. That includes 0.18 W/(m K) of tunnelling, which was calculated again with the walls' scattering added to the modes' widths. Of the heat in those grains, tunnelling aside, half is carried below 51 cm⁻¹ and nine tenths below 117, and the lowest three branches carry 70%. With tunnelling, the conductivity within such a grain is 2.70 W/(m K) along a, 2.32 along b and 2.39 along c. Tunnelling isn't calculated again for the mean values without four-phonon scattering and with one isotope of each element, but is held at 0.18 W/(m K).", "By the fitted force constants, the lowest optical mode at Γ is 64 cm⁻¹, with 60% of its kinetic energy on Sn and 34% on S (16% on S3 and 15% on S1); and the lowest mode of the waves that double the cell, at q = (0, 0, 1/2), is 49 cm⁻¹, with 43% of its kinetic energy on Sn, 35% on S and 19% on Co. A mode can be low because its atoms are heavy, so these shares needn't show which atom is held most loosely.", "A separate calculation of its harmonic spectrum, by frozen waves, found no imaginary mode at its own wavevectors.", "The remaining notes are on the crystal's structure and ground state.", "Without a U, the gap in r²SCAN of a compound with moments on an open d shell can be several times too narrow."]}, "run_times": {"this_property": ["Drawing of randomly displaced supercells: 5 s on 4 vCPUs (AMD EPYC).", "r²SCAN single point, 74 runs (spin-polarised): from 27 s (96 atoms, 3 k-points) to 3.6 min (160 atoms, 2×2×2 k-mesh) on 16 vCPUs (AMD EPYC), summing to 87 min.", "PBEsol+U single point, 3 runs (32 atoms, spin-polarised): from 15 s (18 k-points) to 36 s (60 k-points) on 16 vCPUs (AMD EPYC), summing to 68 s.", "PBEsol+U search for the lowest filling of the orbitals (32 atoms, 9 k-points, spin-polarised, light settings): 69 s on 4 vCPUs (AMD EPYC).", "PBEsol+U relaxation (32 atoms, 18 k-points, spin-polarised, 5 steps): 40 s on 16 vCPUs (AMD EPYC).", "PBEsol+U single point with band energies, 2 runs (32 atoms, 60 k-points, spin-polarised): 76 s (bands at 29 k-points) and 99 s (bands at 61 k-points) on 16 vCPUs (AMD EPYC).", "PBEsol+U DFPT permittivity and Born charges with their ground state (32 atoms, 30 k-points, further k-points of its own for the field's response, spin-polarised): 6.3 min on 16 vCPUs (AMD EPYC).", "phono3py and FourPhonon, phonon Boltzmann transport with three-phonon scattering and randomly sampled four-phonon processes, after a fit of force constants to given forces (16 atoms, 405 three-phonon q-points): 10 min on 16 vCPUs (AMD EPYC).", "Together these used 29 vCPU-hours."]}}